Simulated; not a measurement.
{"formula": "NiPtSi2", "space_group": "P2_1/m", "property": "core-level binding energy in X-ray photoemission", "of": {"line": "Pt 4f7/2"}, "method": {"name": "HSE06 without the valence electrons' spin–orbit coupling, with a core electron lifted to the Fermi level on one atom in a supercell of 32 atoms, and the valence electrons relaxed (ΔSCF)", "program": "dft", "known_error": "In our tests without moments, this calculation in HSE06 put 15 measured lines of elements past Ti too low by 0.4 to 2.8 eV, so only differences between one element's crystals should be set against measurements."}, "notes": ["The energies are the calculation's own, with no measured line to set their scale. In the supercell, the DFT code's search for a lower state of the electrons was off. Satellites, vibrations and surfaces are left out."], "values": {"binding_energy_from_the_fermi_level_eV": 71.87, "counted_from": "the Fermi level"}, "structure": {"cell": {"a": 5.298, "b": 3.489, "c": 5.858, "beta": 90.32}, "sites": [["Ni", "2e", 0.0045, 0.25, 0.3078], ["Pt", "2e", 0.5011, 0.25, 0.1994], ["Si", "2e", 0.1608, 0.25, 0.918], ["Si", "2e", 0.7023, 0.25, 0.5812]], "relaxed_in": "r²SCAN", "starting_structure": "an ordered model of a disordered alloy, made by putting other elements into a structure from the Materials Project or the Crystallography Open Database and relaxing it with the learned potential PET-OMat"}, "ground_state": {"method": "r²SCAN", "program": "dft", "energy_above_hull_meV_per_atom": 0, "magnetic_order": "none"}, "notes_on_the_results": {"notes": ["The same calculation in plain r²SCAN gives 72.95 eV. Part of that difference is the core's own, and alike in all of the element's crystals."]}, "run_times": {"this_property": ["HSE06 single point (8 atoms, 240 k-points): 2.3 min on 16 vCPUs (AMD EPYC).", "HSE06 ΔSCF core-level binding energy from a ground state and a spin-polarised core-hole run (32 atoms, 60 k-points): 30 min on 32 vCPUs (AMD EPYC).", "r²SCAN single point (8 atoms, 240 k-points): 10 s on 4 vCPUs (AMD EPYC).", "r²SCAN ΔSCF core-level binding energy from a ground state and a spin-polarised core-hole run (32 atoms, 60 k-points): 2.0 min on 16 vCPUs (AMD EPYC).", "Together these used 17 vCPU-hours."]}}